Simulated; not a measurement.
{"formula": "Sc4IrZn3", "space_group": "P4/mmm", "property": "electric field gradients and quadrupole couplings", "method": {"name": "r²SCAN", "program": "dft", "known_error": "In our tests on 74 crystals, 83 quadrupole couplings of various elements lay typically 10% from the measured ones, and within 25% four times in five, though small ones can be far off."}, "notes": ["Spin–orbit coupling is left out, which can move the gradients at and beside Ir. In our tests it moved some heavy elements' by next to nothing, and Bi's in Bi₂Se₃ by over half."], "caution": "Some of these results are doubtful; see the notes after them.", "values": {"sites": null}, "structure": {"cell": {"a": 4.647, "c": 6.616}, "sites": [["Sc", "4i", 0, 0.5, 0.2426], ["Ir", "1a", 0, 0, 0], ["Zn", "1b", 0, 0, 0.5], ["Zn", "1c", 0.5, 0.5, 0], ["Zn", "1d", 0.5, 0.5, 0.5]], "relaxed_in": "r²SCAN", "starting_structure": "a calculated one from the Alexandria database"}, "ground_state": {"method": "r²SCAN", "program": "dft", "energy_above_hull_meV_per_atom": 1, "magnetic_order": "none"}, "notes_on_the_results": {"notes": ["The gradients are for atoms at rest. Vzz is the tensor's principal value of largest size, in 10²¹ V/m², and η its asymmetry. C_Q is the size of eQVzz/h, for ¹⁹¹Ir, which has spin 3/2 and Q = +816 mb (Stone, IAEA, INDC(NDS)-0833, 2021). A site's number counts its element's sites in the structure's order. None is given as a value, since a gradient at Ir didn't settle.", "The gradient at Ir didn't settle, since its Vzz of about −1.30 changes by 0.46 on a coarser mesh of k-points.", "Vzz at other sites: Sc +1.46 (with η = 0.81, so of unsure sign), Zn1 +1.86, Zn2 −1.66, Zn3 −0.74.", "At another element's site that isn't called unsure, a coarser mesh of k-points may change the gradient by up to a quarter, or by 0.04 × 10²¹ V/m² where it is small."]}, "run_times": {"this_property": ["r²SCAN single point with electric field gradients (8 atoms, 2,704 k-points, 800 eV cutoff): 37 s on 16 vCPUs (AMD EPYC).", "r²SCAN single point with electric field gradients (8 atoms, 1,280 k-points, 800 eV cutoff): 67 s on 4 vCPUs (AMD EPYC).", "Together these used 14 vCPU-minutes."]}}